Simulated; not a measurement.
{"formula": "Zr2FeRu", "space_group": "P4/mmm", "property": "relaxed structure and formation energy", "method": {"name": "r²SCAN", "program": "dft", "known_error": "On magnetic metals in our tests, it missed measured formation enthalpies by 0.08 eV per atom and volumes by 2% on average. Its competing phases and elements may have used any of our builds. Put on one zero, their energies agreed within 0.13 meV per atom in nine of ten, but about one magnetic run in fifty ended in another state."}, "notes": ["A learned potential took the relaxation's first steps, and DFT finished it. No distortion of lower symmetry was looked for, except any that an order of spins or orbitals brings, so the crystal may be unstable against one.", "The hull is built from a list of measured and predicted phases of these elements, in the same method. Most of those were relaxed by a learned potential and then loosely by DFT, which in a few left the potential's cell as it was.", "In our tests the cohesive energies of 22 transition metals missed by 0.4 eV per atom on average, and a compound carries its elements' errors in proportion.", "The states at the Fermi level are averaged over about 0.1 eV.", "The formation energy is relative to ω-Zr (lower in r²SCAN than its usual form), ferromagnetic bcc Fe and hcp Ru.", "r²SCAN puts the magnetic metals Cr, Fe and Co too low in energy beside many of their compounds, so one that has been made can seem unstable, most of all where that element is among its competing phases. In our tests, the formation energies of CoSb, Co₂P, Zr₂Co, HfCo₂, FeGe, FeSi and Cr₃Si lay about 0.1 to 0.2 eV per atom above measured ones, but those of Pt's alloys with Cr or Fe (CrPt₃, FePt, FePt₃ and Fe₃Pt) lay about as far below.", "r²SCAN can give a metal moments that are too large, or that the real one lacks, and can choose the wrong order."], "values": {"formation_energy_eV_per_atom": -0.375, "energy_above_hull_meV_per_atom": 60, "cohesive_energy_eV_per_atom": 5.96, "band_gap_eV": 0.0, "states_at_fermi_level_per_eV_per_atom": 0.36, "unenhanced_sommerfeld_coefficient_mJ_per_K2_per_mol_of_atoms": 0.86, "density_g_per_cm3": 8.4, "volume_Å3_per_atom": 16.77, "magnetic_order": "antiferromagnetic", "kind_of_order_is_decided_in_this_method": true, "net_moment_μB_per_formula_unit": 0.0, "dimensions_of_bonding": 3, "is_polar": false, "nearest_neighbours_Å": {"Zr–Fe": 2.77, "Zr–Ru": 2.81}, "neighbours": {"Zr": "4 Fe at 2.77 Å, 4 Ru at 2.81 Å and 6 Zr (1 at 3.13, 4 at 3.23 and 1 at 3.28 Å)", "Fe": "8 Zr at 2.77 Å, 2 Ru at 3.21 Å and 4 Fe at 3.23 Å", "Ru": "8 Zr at 2.81 Å, 2 Fe at 3.21 Å and 4 Ru at 3.23 Å"}, "lowest_mixture_of_other_formulas": [{"formula": "ZrRu", "space_group": "Pm-3m", "share_of_atoms": 0.5, "formation_energy_eV_per_atom": -0.72, "structure_is_from": "the Materials Project"}, {"formula": "ZrFe2", "space_group": "Fd-3m", "share_of_atoms": 0.375, "formation_energy_eV_per_atom": -0.199, "structure_is_from": "the Materials Project"}, {"formula": "Zr", "share_of_atoms": 0.125}], "energy_above_that_mixture_meV_per_atom": 60}, "structure": {"cell": {"a": 3.233, "c": 6.415}, "sites": [["Zr", "2g", 0, 0, 0.2443], ["Fe", "1c", 0.5, 0.5, 0], ["Ru", "1d", 0.5, 0.5, 0.5]], "relaxed_in": "r²SCAN", "before_relaxation": {"source": "a calculated one from the Alexandria database", "space_group": "P4/mmm", "cell": {"a": 3.235, "c": 6.444}, "sites": [["Zr", "2g", 0, 0, 0.243], ["Fe", "1c", 0.5, 0.5, 0], ["Ru", "1d", 0.5, 0.5, 0.5]]}}, "notes_on_the_results": {"notes": ["Another structure of this formula, one built by analogy with a form of Zr₂TcFe, in space group Fm-3m, lies 15 meV per atom above the crystal."]}, "run_times": {"relaxation_and_ground_state": ["The learned potential PET-OMat, first guess at the structure, which DFT may not use (4 atoms): 7 s on 4 vCPUs (Intel Xeon).", "r²SCAN single point, 14 runs: from 7 s (4 atoms, 128 k-points, spin-polarised) to 36 s (16 atoms, 162 k-points, spin-polarised, light settings) on 4 vCPUs, summing to 4.4 min.", "r²SCAN single point (8 atoms, 1,734 k-points, spin-polarised): 22 s on 16 vCPUs (AMD EPYC).", "r²SCAN relaxation, 2 runs (4 atoms, spin-polarised): 14 s (512 k-points, 5 steps) and 24 s (486 k-points, 8 steps) on 4 vCPUs (AMD EPYC).", "r²SCAN relaxation, 5 runs (spin-polarised): from 10 s (8 atoms, 256 k-points, 4 steps) to 39 s (4 atoms, 3,150 k-points, 6 steps) on 16 vCPUs, summing to 97 s.", "r²SCAN single point (4 atoms, 512 k-points, spin-polarised, light settings): 14 s on 4 vCPUs (AMD EPYC).", "r²SCAN single point with band energies (8 atoms, 1,734 k-points, bands at 175 k-points, spin-polarised): 35 s on 16 vCPUs (AMD EPYC).", "Together these used 63 vCPU-minutes."]}}